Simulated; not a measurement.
{"formula": "Ni4PtSe8", "space_group": "C2/m", "property": "plasma frequency and Fermi velocity", "method": {"name": "r²SCAN", "program": "The DFT code and BoltzTraP2 26.3.1", "known_error": "In our tests on 28 metals, its plasma frequencies missed the measured ones by 13% in the median and were mostly too high, most of all in the magnets Fe and FeSn, at 1.7 and 2.6 times the measured."}, "notes": ["BoltzTraP2 interpolated the bands from 1721 irreducible k-points. The sums over the Fermi surface are at 300 K, without spin–orbit coupling. The plasma frequency is Drude's, unscreened. All electrons are taken to have one mean free path λ, which isn't calculated. Correlations that make electrons heavier are left out.", "These are the figures of the magnetic order that is given, and can change much with that order."], "caution": "The crystal's structure or ground state is in some doubt; see the notes after the results.", "values": {"plasma_frequency_eV": 2.93, "rms_fermi_velocity_1e5_m_per_s": 3.3, "resistivity_times_mean_free_path_1e-16_ohm_m2": 20.5, "lowest_plasma_frequency_eV": 2.67, "highest_plasma_frequency_eV": 3.18, "resistivity_times_mean_free_path_along_best_axis_1e-16_ohm_m2": 18.2, "resistivity_times_mean_free_path_along_worst_axis_1e-16_ohm_m2": 24.0}, "structure": {"cell": {"a": 11.01, "b": 7.125, "c": 8.183, "beta": 130.76}, "sites": [["Ni", "4g", 0, 0.2668, 0], ["Ni", "4i", 0.2655, 0, 0.512], ["Pt", "2c", 0, 0, 0.5], ["Se", "4i", 0.0197, 0, 0.8311], ["Se", "4i", 0.4652, 0, 0.1699], ["Se", "8j", 0.2193, 0.251, 0.6725]], "relaxed_in": "r²SCAN", "starting_structure": "a calculated one from the Alexandria database"}, "ground_state": {"method": "r²SCAN", "program": "dft", "energy_above_hull_meV_per_atom": 82, "magnetic_order": "antiferromagnetic", "kind_of_order_is_decided_in_this_method": false}, "notes_on_the_results": {"notes": ["The plasma frequency is 3.18 eV along b, 2.91 at 16° from a and 2.67 at 16° from the normal to the ab plane, with a root mean square of 2.93. On their own k-mesh, these sums have 0.56 states per eV and atom at the Fermi level.", "The resistivity times λ is 18.2 × 10⁻¹⁶ Ω m² along b, 20.3 at 12° from the normal to the bc plane and 24.0 at 12° from c, with a harmonic mean of 20.5.", "The remaining notes are on the crystal's structure and ground state.", "The magnetic order is undecided, since the lowest states are too close to rank with confidence. DFT often gives a metal weak moments that the real one lacks, so this one's may not be real."]}, "run_times": {"this_property": ["r²SCAN single point with band energies, 11 runs (13 atoms, 360 k-points, spin-polarised): from 71 s (bands at 230 k-points) to 5.3 min (bands at 320 k-points) on 16 vCPUs, summing to 31 min.", "BoltzTraP2, band interpolation and Boltzmann transport, 4 runs (13 atoms, 16 bands): from 6 s (230 irreducible k-points) to 20 s (1,721 irreducible k-points) on 4 vCPUs (AMD EPYC), summing to 40 s.", "Together these used 8.3 vCPU-hours."]}}